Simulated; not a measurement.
{"step": "H2O* → OH* + H*", "covered_by": "AlCl*, 3 in the cell, or 3.0 a nm²", "face": "RhAl(110)", "about": "Part of a network of reactions for the thermal atomic layer deposition of RhAl on itself. The slab was cut from the crystal at rev-vdW-DF2's lattice (a = 2.990 Å), and is 6.4 Å thick, with its lowest 50% of atoms held and Al and Rh outermost. In rev-vdW-DF2 it had the lowest surface energy of 8 endings of 5 low-index faces that aren't polar, each in its smallest cell, at chemical potentials midway between those of the film's equilibria with its two neighbouring solids. In rev-vdW-DF2's tests of this slab with Cl, CO and an adatom, a finer k-mesh than the energies' moved an energy of adsorption by up to 0.04 eV (2.3%), a wider cell (where the site was the same) by 0.009 eV (0.5%), and more held layers by 0.06 eV (3.7%), where the percentages are of those energies' mean size.", "method": "Plane-wave PAW DFT in our DFT code. rev-vdW-DF2 made the structures and vibrations, from starts that learned potentials proposed, and r²SCAN+rVV10, optB88-vdW and RPBE are single points on those structures. optB88-vdW is close kin to rev-vdW-DF2, so their agreement shows little. RPBE has no dispersion, so it binds large fragments too weakly, to the slab and to each other. A star marks what is adsorbed. Energies are electronic, with no zero-point energy unless they say so. PET-MAD ran with D3 dispersion. The slab is Al32Rh32, with its lowest 32 atoms held, in a cell of 1.01 nm² by 22.5 Å, with a dipole correction. Its k-mesh is 2×2 shifted for structures and 3×3 for energies, which are extrapolated from a Gaussian smearing of 0.2 eV. Each energy had a search for lower electronic states. rev-vdW-DF2's also tested for a magnet, and the other methods have spin only where it found one. In a bond or a structure the slab's atoms are marked (s) and the layer's (l), and z is from the slab's highest atom under the layer alone. Atoms count as bonded within 1.22 times the sum of their covalent radii plus 0.1 Å, and hollows of different stacking aren't told apart. Wavenumbers are with the slab held still, so by the reduced mass the stretch of a bond to one of its atoms is too low, by up to about half where that atom is much the lighter. The layer is held still too, so the stretch of a heavy atom's bond to one of its light atoms can be several times too low. The layer's copies are spectators, and whatever the equation names is added to them. Every structure has that same count, which stay whole on the slab but are arranged anew, and its energy is taken against the layer alone, as its own search arranged it, which needn't be the lowest way. What is added can squeeze the spectators into the rest of a small cell, which can cost more than on a wide face at this coverage. Only a metal atom that is added, bare or in a complex, may bond to spectators, and not if one of its ligands is their like. Any other bond to one counts as another species, and so as another step. Whether such a layer would form, or last at a process's temperature, isn't tested here. Each reactant and product is at its lowest found, in a cell of its own with the whole layer.", "the_layer_alone_in_rev-vdW-DF2": {"copies_by_their_bonds": {"Al to 2 Al and 2 Rh": 3}}, "search": "The learned potential PET-MAD began 18 scans and 40 guesses with the bonds half made, tried tops in 64 further arrangements of the spectators, and refined the lowest. DFT tried 3 of its lowest paths, and a lower one may exist. Moves between sites, of the spectators too, are taken to be faster than the step.", "known_errors": ["Against 15 barriers of small molecules on Ru, Rh, Ir and NiAl, derived from measurements (three are those of functionals that match molecular beams, one of them RPBE), the mean absolute error was 0.41 eV (46% of the mean size) in rev-vdW-DF2, 0.50 (55%) in r²SCAN+rVV10, 0.35 (39%) in optB88-vdW and 0.16 (18%) in RPBE. On average rev-vdW-DF2 put the 7 from the gas 0.56 eV (77%) too low, the 5 splittings on the surface 0.29 eV (31%) too low and the 3 recombinations 0.28 eV (22%) too high. In rev-vdW-DF2, 29 differences between them of over 0.2 eV (0.87 on average) were 58% off, and 86% had the right sign. So rev-vdW-DF2 missed our pass mark (0.2 eV and 25%, with differences under 50% off and 85% right in sign). RPBE met it. Trends between faces are barely tested. No measured case had a halogen, a precursor or a large ligand, or was on Mo or a silicide.", "That check is of clean faces. Among spectators only two values were checked, water's binding among O on Ru and CO's barrier to burning among O on Rh (with 0.44 of a layer, against the measured 0.5), and the mean absolute error was 0.18 eV (20% of the mean size) in rev-vdW-DF2, 0.33 (37%) in r²SCAN+rVV10, 0.18 (21%) in optB88-vdW and 0.27 (30%) in RPBE. These are too few for a pass.", "A lower arrangement may exist. A fragment that is no step's reactant has seldom had such a start.", "Of 161 random states and tops on covered faces, a search twice as long from another seed found one lower by over 0.1 eV for 29 (18%), by 1.12 eV at most, and only a higher one for 25. It found one for 1 of the 2 that had none.", "In 14 random cases with no spin in the narrower cells, VASP's r²SCAN+rVV10 gave the saddles' heights over their two ends within 0.008 eV of this program's on average (1.0% of their mean size), and 0.04 eV at worst."], "outcome": "The top is a saddle that was converged on DFT's forces, with a negative curvature along its mode. DFT relaxations from its two sides gave the structures before and after it. Those could stop at 0.05 eV/Å, so either may be a shelf and no true minimum.", "top_above_the_reactants_eV": {"covered": {"rev-vdW-DF2": 0.68, "r²SCAN+rVV10": 0.68, "optB88-vdW": 0.69, "RPBE": 0.74, "range": "0.06 eV, 9% of their mean size (0.01 eV without RPBE)"}, "clean": {"rev-vdW-DF2": 0.52, "r²SCAN+rVV10": 0.57, "optB88-vdW": 0.52, "RPBE": 0.62}}, "top_above_the_free_molecule_eV": {"covered": {"rev-vdW-DF2": -0.02, "r²SCAN+rVV10": -0.14, "optB88-vdW": -0.05, "RPBE": 0.52, "range": "0.66 eV, 362% of their mean size (0.12 eV without RPBE)", "signs": "differ, but only by RPBE's"}, "clean": {"rev-vdW-DF2": -0.02, "r²SCAN+rVV10": -0.03, "optB88-vdW": -0.03, "RPBE": 0.45}}, "top_above_the_products_eV": {"covered": {"rev-vdW-DF2": 1.05, "r²SCAN+rVV10": 1.28, "optB88-vdW": 1.03, "RPBE": 0.95, "range": "0.33 eV, 31% of their mean size (0.25 eV without RPBE)"}, "clean": {"rev-vdW-DF2": 1.16, "r²SCAN+rVV10": 1.33, "optB88-vdW": 1.16, "RPBE": 1.0}}, "reaction_energy_eV": {"covered": {"rev-vdW-DF2": -0.38, "r²SCAN+rVV10": -0.6, "optB88-vdW": -0.33, "RPBE": -0.2, "range": "0.40 eV, 106% of their mean size (0.27 eV without RPBE)", "signs": "agree"}, "clean": {"rev-vdW-DF2": -0.64, "r²SCAN+rVV10": -0.76, "optB88-vdW": -0.64, "RPBE": -0.38}}, "rise_of_the_top_from_the_clean_face_eV": {"rev-vdW-DF2": 0.0, "r²SCAN+rVV10": -0.11, "optB88-vdW": -0.02, "RPBE": 0.07, "range": "0.18 eV, of values near zero (0.11 eV without RPBE)", "signs": "differ, but only by RPBE's"}, "rates": {"about": "By transition-state theory, at kT/h over the highest in free energy of the top and the two sides, with no tunnelling, diffusion or count of equivalent paths. Where two fragments meet, a constant is per site, and is to be multiplied by both coverages. The adsorbate's atoms vibrate harmonically on a rigid slab, with imaginary modes and those under 50 cm⁻¹ raised to that, which understates the entropy of what is loosely bound. They leave out the layer's own vibrations and the entropy of its arrangements.", "°C": [200, 300, 400], "forward": {"rev-vdW-DF2_zero_point_change_to_the_top_eV": -0.18, "rev-vdW-DF2_prefactor_over_the_top_at_300_°C_per_s": "2.6e+12", "log10_rate_constant_per_s": {"rev-vdW-DF2": [7.1, 8.1, 8.8], "r²SCAN+rVV10": [7.1, 8.0, 8.7], "optB88-vdW": [6.9, 7.9, 8.6], "RPBE": [6.4, 7.5, 8.2], "range": [0.7, 0.6, 0.6], "range_without_RPBE": [0.2, 0.2, 0.2]}}, "backward": {"rev-vdW-DF2_zero_point_change_to_the_top_eV": -0.03, "rev-vdW-DF2_prefactor_over_the_top_at_300_°C_per_s": "5.1e+12", "log10_rate_constant_per_s": {"rev-vdW-DF2": [1.7, 3.7, 5.0], "r²SCAN+rVV10": [-0.7, 1.7, 3.3], "optB88-vdW": [2.0, 3.9, 5.2], "RPBE": [2.8, 4.6, 5.8], "range": [3.5, 2.9, 2.5], "range_without_RPBE": [2.7, 2.2, 1.9]}}, "from_the_gas": {"about": "Of an ideal gas that is trapped at every collision, and then either leaves or takes this step, on 15 sites a nm². It assumes a free way to where the path begins, which may be a ready hole in the layer, so the real chance may be orders of magnitude lower.", "collisions_per_site_and_s_at_10_Pa": [19000.0, 17000.0, 16000.0], "log10_chance_per_collision_if_the_way_in_is_free": {"rev-vdW-DF2": [-1.8, -1.9, -2.0], "r²SCAN+rVV10": [-0.6, -0.9, -1.2], "optB88-vdW": [-1.5, -1.7, -1.8], "RPBE": [-7.5, -6.7, -6.1], "range": [6.9, 5.8, 4.9], "range_without_RPBE": [1.2, 1.0, 0.8]}}}, "in_rev-vdW-DF2": {"apart": {"H2O*": "O to 1 Al", "H*": "H to 2 Rh", "OH*": "O to 1 Al"}, "along_the_path": {"before": {"eV_against_the_top_on_the_structures_mesh": -0.67, "parting_O1–H3_Å": 0.99, "bonded": "O to 1 Al"}, "top": {"eV_against_the_top_on_the_structures_mesh": 0.0, "parting_O1–H3_Å": 1.37, "bonded": "O to 1 Al; H to 1 Rh"}, "after": {"eV_against_the_top_on_the_structures_mesh": -0.52, "parting_O1–H3_Å": 2.67, "bonded": "O to 1 Al; H to 1 Rh"}}, "at_the_top": {"bonds_to_the_slab_Å": {"O1–Al(s)": [1.85], "H3–Rh(s)": [1.87]}, "own_bonds_Å": {"O1–H2": 0.98}, "bader_charge_e": -0.54, "bader_charges_e": {"O1": -1.28, "H2": 0.57, "H3": 0.17}, "work_function_eV": {"the_layer_alone": 5.72, "with_it": 5.47}, "wavenumbers_cm-1": "1068i 122 249 454 485 601 805 1091 3575", "to_the_nearest_spectators_Å": ["H3–Al(l) 2.22", "H2–Cl(l) 3.06", "H3–Al(l) 5.39"], "structure_Å": "O1 0.00 0.00 2.07; H2 -0.65 0.00 2.81; H3 0.28 -1.21 1.51; Al(s) -0.46 0.41 0.33; Rh(s) 0.48 -2.14 -0.11; Al(l) -0.25 -3.34 1.83; Cl(l) -3.40 -0.89 3.81; Al(l) -2.24 -5.96 1.81"}}, "doubts": ["The barrier to getting through the layer from the gas has no estimate here, and may be what limits this step."], "run_times": ["a search for a fragment's layers with the learned potential PET-MAD (86 atoms): 1,918 s on 16 vCPUs (AMD EPYC).", "anneals by molecular dynamics, and relaxations with a learned potential, and not DFT (70 atoms): 105 s on one shared H100.", "relaxations with a learned potential, and not DFT (70 atoms): 1 s on one shared H100.", "rev-vdW-DF2 relaxation of a slab in our DFT code, 5 runs (70 atoms): 45 to 130 s each on 16 vCPUs (AMD EPYC, Intel Xeon).", "rev-vdW-DF2 single point on a slab in our DFT code, with a search for lower electronic states, 4 runs (70 to 73 atoms): 18 to 431 s each on 16 vCPUs (AMD EPYC, Intel Xeon).", "a search for a fragment's poses with the learned potential PET-MAD (67 atoms): 60 s on 16 vCPUs (AMD EPYC).", "a search for a step's saddles with the learned potential PET-MAD, 2 runs (67 to 73 atoms): 410 to 1,291 s each on 16 vCPUs (AMD EPYC).", "a search for a fragment's poses among spectators with the learned potential PET-MAD (73 atoms): 171 s on 16 vCPUs (AMD EPYC).", "rev-vdW-DF2 search for a saddle and its ends in our DFT code, with the learned potential PET-MAD choosing the steps (73 atoms): 1,843 s on 16 vCPUs (Intel Xeon).", "r²SCAN+rVV10 single point on a slab in our DFT code, with a search for lower electronic states, 2 runs (70 to 73 atoms): 103 to 230 s each on 16 vCPUs (AMD EPYC, Intel Xeon).", "optB88-vdW single point on a slab in our DFT code, with a search for lower electronic states, 2 runs (70 to 73 atoms): 29 to 31 s each on 16 vCPUs (AMD EPYC).", "RPBE single point on a slab in our DFT code, with a search for lower electronic states, 2 runs (70 to 73 atoms): 42 to 82 s each on 16 vCPUs (Intel Xeon).", "rev-vdW-DF2 force constants of an adsorbate by finite differences in our DFT code (73 atoms): 163 s on 16 vCPUs (AMD EPYC)."]}